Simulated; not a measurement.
{"formula": "AuCl", "space_group": "I4_1/amd", "property": "point defect", "of": {"defect": "V on Au's site"}, "method": {"name": "r²SCAN+rVV10 supercell at one k-point, searched from several starting structures in PBEsol, corrected for its size, and set against HSE06's band edges", "program": "VASP 6.6.1, with our DFT code for the band edges and the permittivity, and pydefect 0.10.1 for the correction", "known_error": "Twenty-nine levels of Ti to Cu, nearly all in tetrahedral semiconductors, were 0.2 eV from measured ones on average, but both in gaps of over 3.5 eV were 0.8 too high; formation energies were 0.5 eV off for Schottky and Frenkel pairs, nearly all in halides, and a like calculation of neutral oxygen vacancies was 0.8 eV off."}, "notes": ["Charges from +4 to 0 were calculated, in a supercell of 48 atoms whose images lie 10.9 Å apart. There, at one mean-value k-point, away from Γ, VASP relaxed 23 defect structures with PBEsol, and then, with r²SCAN+rVV10, the best at each charge that the defect held. A relaxation stops, often at its first step in the second functional, once it is predicted to gain under 4 meV more in the first or 8 meV in the second, and that gain is counted. One that runs out of steps may have up to 50 meV left. The size correction (after Kumagai and Oba) uses a static permittivity of 5.6 to 5.7 by axis.", "The band edges are HSE06's, by our DFT code, 2.1 eV apart. Aligned by the mean electrostatic potential, HSE06's valence-band top lies 0.41 eV below r²SCAN+rVV10's, and its conduction-band bottom 0.01 eV below r²SCAN+rVV10's, whose gap is 1.75 eV with the supercell's settings. These values leave out spin–orbit coupling, which narrows the ground state's gap by 0.36 eV. Unless it is said below, a deep level stays put while those edges move, so its depth changes by that edge's shift.", "Only the nearest neighbours are listed, so longer bonds may be left out.", "The remaining notes are on the crystal's structure and ground state.", "In our tests on compounds of Rh, Ir, Pd, Pt or Au with oxygen or a halogen, the gap in r²SCAN+rVV10 was typically 30 to 50% narrower than HSE06's, which may itself be too wide.", "With spin–orbit coupling a gap in r²SCAN+rVV10 is usually too narrow, so it needn't be nearer the real one than the gap without."], "caution": "Some of these results are doubtful; see the notes after them.", "values": {"stable_charges": null, "transition_levels": null, "formation_energy_with_fermi_level_at_valence_band_top_eV": null, "formation_energy_with_fermi_level_in_mid_gap_eV": null}, "structure": {"origin_choice": 2, "cell": {"a": 6.723, "c": 8.588}, "sites": [["Au", "8c", 0, 0, 0], ["Cl", "8e", 0, 0.25, 0.1844]], "relaxed_in": "r²SCAN+rVV10", "starting_structure": "a calculated one from the Materials Project"}, "ground_state": {"method": "r²SCAN+rVV10", "program": "our DFT code", "energy_above_hull_meV_per_atom": 9, "magnetic_order": "none"}, "notes_on_the_results": {"notes": ["The defect's levels aren't settled, since at a charge of 0 the whole cell rearranged. Started from the same rearrangement, the perfect supercell gains nothing that matters in PBEsol, so the rearrangement is the defect's own, and reaches too far for this cell.", "The study goes on without counting those runs of the defect, so none of the numbers below is settled. That leaves no calculated state at a charge of 0, though one there may be stable. It may lie far lower, so any formation energy below may be far too high, and any charge beyond those that were calculated is a guess. As the Fermi level rises through the gap, the defect's charge goes from +1 to 0. (+1/0) isn't settled: at a charge of 0, a state that holds its electron may be missing. It isn't known whether the defect can turn negative.", "At a charge of +1, with three unpaired electrons and 96% of the atoms' spin on one V, it has 2 Cl at 2.33 to 2.36 Å and 3 Au at 2.71 to 2.75 Å, where Au had 2 Cl at 2.31 Å, and lies 1.1 Å off the site.", "Formation energy, not settled: 4.56 eV with the Fermi level in mid-gap (3.48 eV at the valence-band top and 5.55 eV or less at the conduction-band bottom), with chemical potentials, counted from the elements at 0 K, of −4.89 eV for V and 0.00 eV for Au, in equilibrium with elemental Au, solid AuCl₂ from the Materials Project and solid VCl₃ (structure by analogy). By these energies the crystal can't form from Cl₂ at 1000 K and 1 bar (−1.20 eV for Cl), so, of the growths that its competing phases allow, the one that needs the least of that gas is taken, whether or not it is the best. These energies put the crystal 9 meV per atom above its competing phases of other formulas, which is within the functional's error, so it is taken as level with them, which narrows the chemical potentials' range or fixes them.", "At a charge of +1 and 0 at least one starting structure didn't settle, or rearranged the whole cell, and is left out. Where V has a partly filled d or f shell, its levels are less sure, since r²SCAN misplaces such a shell.", "These further numbers aren't settled. A state at a charge of 0 isn't counted, since the whole cell rearranged. If it is counted, then by r²SCAN+rVV10's own states, at +4, +2, +1 and 0, (+1/0) lies 0.80 eV below the conduction-band bottom."]}, "run_times": {"this_property": ["Our DFT code, r²SCAN single point, 2 runs (8 atoms): 6 s (75 k-points) and 8 s (192 k-points) on 4 vCPUs (AMD EPYC).", "Our DFT code, r²SCAN single point with band energies, 2 runs (8 atoms, 75 k-points): 6 s (bands at 3 k-points) and 9 s (bands at 59 k-points) on 4 vCPUs (AMD EPYC).", "Our DFT code, HSE06 single point with band energies (8 atoms, 75 k-points, bands at 1 k-point): 33 s on 16 vCPUs (AMD EPYC).", "Our DFT code, r²SCAN single point with band energies (8 atoms, 5×5×5 k-mesh, bands at 4 k-points): 6 s on 4 vCPUs (AMD EPYC).", "Our DFT code, r²SCAN DFPT Γ-point phonons, permittivity and Born charges with their ground state (8 atoms, 72 k-points, 6×6×6 k-mesh for the density and further k-points of its own for the field's response): 42 s on 16 vCPUs (AMD EPYC).", "pydefect, finite-size charge corrections, 24 runs: 2 to 3 s each on 4 vCPUs, summing to 53 s.", "Its runs, timed or not, include those on the perfect crystal, and any on an element, but not those behind its hull of competing phases."]}}